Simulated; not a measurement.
{"material": "amorphous SiO₂/largely crystalline HfO₂ with an oxide layer of 75% Tm and 25% C", "family": "dipole layers between amorphous silica and largely crystalline hafnia", "design": {"dopant": "Tm", "codopant": "C", "share": 25}, "added_cations_1e14_per_cm2": {"C": 1.81, "Tm": 5.44}, "method": "Learned potentials made this structure. NEP89 quenched the two films, and PET-MAD relaxed them, and then, with every mass set to 25 u, melted the middle of the stack at 5000 K, held it at 3200 K for 4.5 ps, cooled it to 1400 K in 9 ps and then to 100 K, and relaxed it. r²SCAN in our DFT code at 500 eV (PAW, Γ point, dipole correction) then relaxed it for up to 12 steps, towards 0.12 eV/Å. Atoms tagged 0 stayed where the potentials put them, and those tagged 2 moved as one body. The undoped stacks' and crystalline oxides' values were calculated beforehand in our DFT code, with the same PAW files. A threshold shift is the vacuum step of a blank, which is the same stack with a layer of HfO₂, less this stack's. The learned potential is poor for open 4f shells, so it melted Lu in place of Tm, and only the DFT relaxation tells the two apart. There Tm is trivalent, with its 4f electrons held in the core, so their levels are left out of the gap. In trials with C alone, no chain of bonds joined the silica to the hafnia in 12 of 16 cells. The shift of such a cell is that of two separate faces with the oxide between them, and not of a bonded gate stack. About half of the carbon was free CO₂.", "check_against_measurements": "This method missed its check: for six elements, differences between mean shifts were 0.32 V off, where 0.25 was allowed and predicting no change gives 0.44. That supports a large change's direction, and not its size. The other quantities are unchecked. No measured shift was compared for C. No measured shift was compared for Tm.", "limits": "There is no silicon channel, gate metal or fixed charge, and the layer was put at the interface by hand. The potentials have no explicit long-range electrostatics. PET-MAD's energies favour large dipoles more than r²SCAN's do, so it probably exaggerates differences between layers. The slab's free faces can set its gap. The melt's height is fixed by an assumed volume for each oxide, which the added thickness mostly repeats.", "note": "This is one small glass. Its step scatters from glass to glass by 0.6 to 1.2 V, depending on the layer, so only the mean of many is a prediction. A state's shares are as our DFT code divides it among the atoms, and another division would give other shares.", "caution": "Some of these results are doubtful; see the notes after them.", "zero_of_the_shifts": "The blank only adds HfO₂ to HfO₂, which should shift nothing, yet its vacuum step lies 0.26 ± 0.05 V from that of the stack with no layer, for an unknown cause. So the zero of these shifts is unsure by about that much, and those from the blank were mostly more negative than the measured ones.", "threshold_shift_of_all_cells_V": {"mean": -0.318, "standard_error": 0.092, "cells": 124, "mean_from_the_stack_with_no_layer": -0.047}, "r2SCAN": {"vacuum_step_hafnia_less_silica_eV": -1.079, "slab_gap_eV": 3.727, "highest_filled_state_shares": {"O": 0.95, "Si": 0.0, "Hf": 0.05, "Tm": 0.0, "C": 0.0}, "lowest_empty_state_shares": {"O": 0.47, "Si": 0.0, "Hf": 0.52, "Tm": 0.01, "C": 0.0}, "threshold_shift_V": -0.596, "largest_force_left_eV_per_angstrom": 0.094, "dopants": {"C": {"effective_coordination_number": 2.8, "oxygen_bond_angstrom": 1.273, "share_of_its_oxygens_on_Si": 0.33, "share_of_its_oxygens_on_Hf": 0.17}, "Tm": {"effective_coordination_number": 5.67, "oxygen_bond_angstrom": 2.221, "share_of_its_oxygens_on_Si": 0.44, "share_of_its_oxygens_on_Hf": 0.59}}, "Si_O_Si_bridges": 39, "oxygens_on_one_Si": 18, "O_O_bonds": 0}, "structure_from_the_learned_potentials": {"cell_angstrom": [10.5, 10.5, 30.0], "elements": "O O O Si O O O Si Si Si O O O O Si O O O O O O O O O O Si Si O O O Si Si O Si O O Si O O O Si Si Si O Si O O Si O O O O O O O O Si O Si O O Si Si O Si O Si Si O Si O O O Hf O O Hf O O Hf O O O Hf O O Hf Hf Hf O O Hf Hf O O O Hf Hf O O O O O O O Hf O Hf Hf Hf O O O O O O O Hf O O Hf O O Hf O Hf O O O Hf Hf O Hf O O O O O O O O Hf Hf O O O O O Tm O Tm C C Tm Tm O O O O Tm O O Tm O O", "tags": "100111011010110110000010100110101110001000001010011100100010110000110111221221111112122221112211212222122111121212221111221121111111212112222121111111111111111111111", "positions_angstrom": [[8.248, 9.291, 12.259], [8.244, 7.063, 5.441], [1.873, 1.411, 7.26], [2.18, 4.537, 11.034], [1.161, 3.416, 10.386], [2.158, 6.053, 10.422], [1.326, 9.439, 7.529], [9.213, 5.303, 13.267], [10.2, 2.843, 9.862], [7.905, 9.722, 8.736], [6.269, 0.749, 12.082], [9.821, 8.393, 6.719], [8.078, 5.082, 14.43], [9.933, 0.336, 13.77], [4.308, 3.884, 6.649], [9.701, 1.882, 11.028], [3.657, 4.02, 10.73], [9.495, 9.501, 9.066], [7.973, 9.884, 5.525], [5.726, 4.216, 5.926], [7.394, 2.097, 5.793], [3.8, 10.243, 7.754], [7.546, 2.7, 15.801], [7.485, 3.846, 7.842], [7.464, 5.826, 9.797], [7.238, 3.66, 6.229], [0.405, 1.994, 7.009], [4.086, 2.178, 15.416], [5.82, 2.861, 10.552], [1.698, 5.361, 7.996], [4.77, 8.538, 13.181], [2.68, 9.256, 8.377], [3.33, 9.175, 12.598], [2.088, 9.708, 11.595], [1.978, 4.506, 12.603], [7.784, 0.582, 7.855], [1.443, 4.853, 6.465], [3.001, 4.612, 5.955], [4.608, 2.605, 13.037], [8.394, 4.509, 5.451], [8.338, 4.94, 8.7], [3.43, 1.327, 7.65], [1.965, 6.646, 8.935], [0.536, 7.417, 8.992], [6.871, 9.789, 11.612], [4.382, 4.26, 8.253], [9.332, 4.18, 9.682], [0.031, 8.687, 8.122], [7.431, 8.528, 7.698], [2.43, 9.597, 9.993], [2.064, 0.757, 12.177], [9.604, 0.872, 16.346], [0.649, 3.451, 6.372], [0.347, 5.81, 5.662], [6.983, 9.84, 10.009], [4.195, 2.248, 6.562], [9.213, 5.822, 5.977], [9.158, 5.789, 7.604], [6.008, 2.348, 12.1], [9.852, 1.128, 6.129], [5.11, 9.682, 14.313], [4.377, 3.449, 14.481], [8.248, 0.815, 6.301], [3.086, 7.684, 8.316], [8.273, 8.459, 6.282], [10.147, 2.132, 8.405], [0.147, 0.364, 15.25], [4.494, 3.281, 9.612], [3.798, 1.894, 9.122], [7.241, 3.692, 14.568], [0.79, 8.903, 12.068], [10.146, 4.0, 13.459], [9.092, 1.08, 22.284], [5.169, 9.916, 22.984], [3.335, 10.293, 16.032], [3.895, 2.774, 24.182], [5.368, 6.237, 22.672], [5.075, 9.577, 20.784], [9.45, 7.974, 21.925], [2.789, 3.395, 20.443], [9.849, 5.805, 20.438], [4.728, 2.572, 20.5], [2.266, 4.768, 19.226], [2.788, 7.799, 23.928], [4.65, 6.497, 20.332], [1.0, 4.45, 22.489], [5.262, 2.704, 22.642], [7.722, 1.037, 23.82], [0.331, 6.446, 22.472], [9.715, 7.466, 18.121], [2.89, 1.809, 18.999], [1.062, 0.611, 19.6], [2.548, 4.453, 23.791], [3.349, 9.754, 24.377], [8.889, 3.762, 21.904], [7.151, 6.985, 21.592], [10.43, 2.648, 22.748], [3.431, 8.202, 20.197], [5.968, 8.185, 23.473], [6.817, 6.024, 24.169], [3.755, 4.357, 22.146], [6.283, 4.422, 22.265], [3.349, 4.632, 14.845], [8.682, 9.558, 23.782], [1.094, 8.394, 23.019], [9.0, 3.835, 19.888], [10.094, 9.914, 20.236], [9.74, 8.766, 13.387], [4.606, 0.664, 19.658], [7.943, 7.658, 23.343], [7.06, 7.272, 18.586], [9.091, 2.707, 24.301], [8.727, 8.189, 15.018], [1.417, 2.783, 24.354], [1.519, 6.208, 24.233], [1.072, 0.791, 22.813], [2.468, 10.034, 20.37], [5.864, 5.778, 18.982], [5.728, 4.306, 14.812], [4.084, 9.288, 18.339], [10.18, 9.887, 22.22], [3.822, 7.827, 22.27], [0.905, 2.463, 20.664], [2.168, 8.874, 16.847], [6.106, 0.094, 24.559], [8.114, 7.961, 16.82], [4.885, 5.369, 17.379], [5.849, 0.968, 18.076], [6.065, 7.655, 16.192], [4.625, 6.313, 15.613], [7.926, 1.363, 17.303], [8.806, 2.099, 18.893], [7.854, 4.35, 23.667], [7.293, 4.481, 19.398], [6.386, 0.976, 22.255], [0.721, 9.316, 15.379], [2.13, 7.718, 18.498], [6.616, 2.789, 24.15], [9.247, 6.083, 23.679], [3.772, 0.978, 22.306], [3.973, 6.065, 24.191], [0.906, 6.267, 19.102], [2.648, 1.173, 23.952], [1.316, 0.079, 17.717], [0.831, 2.976, 17.215], [0.657, 5.01, 16.307], [7.167, 2.986, 13.074], [4.643, 7.057, 13.72], [3.443, 0.569, 13.962], [1.422, 1.386, 14.929], [5.378, 9.678, 16.655], [0.408, 4.149, 17.207], [7.38, 5.612, 11.14], [1.454, 5.527, 14.331], [8.594, 7.558, 20.038], [5.769, 8.659, 11.929], [2.831, 7.214, 15.8], [6.331, 5.479, 11.696], [7.572, 9.817, 17.145], [0.365, 2.074, 12.704], [8.571, 5.62, 11.759], [1.643, 6.978, 20.837], [2.537, 1.726, 16.855], [10.201, 4.576, 18.236], [10.194, 6.594, 13.5]]}, "structure_after_r2SCAN": {"cell_angstrom": [10.5, 10.5, 30.0], "elements": "O O O Si O O O Si Si Si O O O O Si O O O O O O O O O O Si Si O O O Si Si O Si O O Si O O O Si Si Si O Si O O Si O O O O O O O O Si O Si O O Si Si O Si O Si Si O Si O O O Hf O O Hf O O Hf O O O Hf O O Hf Hf Hf O O Hf Hf O O O Hf Hf O O O O O O O Hf O Hf Hf Hf O O O O O O O Hf O O Hf O O Hf O Hf O O O Hf Hf O Hf O O O O O O O O Hf Hf O O O O O Tm O Tm C C Tm Tm O O O O Tm O O Tm O O", "tags": "100111011010110110000010100110101110001000001010011100100010110000110111221221111112122221112211212222122111121212221111221121111111212112222121111111111111111111111", "positions_angstrom": [[8.088, 9.308, 12.101], [8.244, 7.063, 5.441], [1.873, 1.411, 7.26], [2.132, 4.483, 10.958], [1.176, 3.383, 10.219], [2.128, 6.027, 10.422], [1.326, 9.439, 7.529], [9.03, 5.479, 13.222], [10.168, 2.868, 9.825], [7.905, 9.722, 8.736], [6.2, 0.83, 12.033], [9.821, 8.393, 6.719], [7.888, 5.269, 14.384], [9.686, 0.494, 13.524], [4.308, 3.884, 6.649], [9.618, 1.982, 11.013], [3.634, 4.009, 10.722], [9.495, 9.501, 9.066], [7.973, 9.884, 5.525], [5.726, 4.216, 5.926], [7.394, 2.097, 5.793], [3.8, 10.243, 7.754], [7.307, 2.865, 15.713], [7.485, 3.846, 7.842], [7.391, 5.838, 9.713], [7.238, 3.66, 6.229], [0.405, 1.994, 7.009], [3.89, 2.292, 15.247], [5.838, 2.931, 10.481], [1.698, 5.361, 7.996], [4.602, 8.604, 13.022], [2.68, 9.256, 8.377], [3.149, 9.239, 12.51], [1.934, 9.784, 11.505], [1.772, 4.332, 12.502], [7.784, 0.582, 7.855], [1.443, 4.853, 6.465], [3.001, 4.612, 5.955], [4.545, 2.675, 12.916], [8.394, 4.509, 5.451], [8.338, 4.94, 8.7], [3.43, 1.327, 7.65], [1.965, 6.646, 8.935], [0.536, 7.417, 8.992], [6.727, 9.862, 11.504], [4.382, 4.26, 8.253], [9.344, 4.239, 9.696], [0.031, 8.687, 8.122], [7.431, 8.528, 7.698], [2.385, 9.647, 9.948], [1.926, 0.837, 12.053], [9.239, 0.932, 16.078], [0.649, 3.451, 6.372], [0.347, 5.81, 5.662], [6.881, 9.924, 9.913], [4.195, 2.248, 6.562], [9.213, 5.822, 5.977], [9.158, 5.789, 7.604], [5.975, 2.429, 12.028], [9.852, 1.128, 6.129], [4.957, 9.756, 14.143], [4.23, 3.552, 14.32], [8.248, 0.815, 6.301], [3.086, 7.684, 8.316], [8.273, 8.459, 6.282], [10.147, 2.132, 8.405], [-0.152, 0.495, 15.016], [4.482, 3.292, 9.593], [3.798, 1.894, 9.122], [7.073, 3.858, 14.478], [0.632, 8.969, 11.912], [9.975, 4.198, 13.464], [8.549, 1.192, 21.906], [4.625, 10.028, 22.607], [3.038, 10.419, 15.73], [3.351, 2.886, 23.805], [4.824, 6.349, 22.295], [4.554, 9.666, 20.445], [8.918, 8.088, 21.584], [2.245, 3.505, 20.106], [9.333, 5.909, 20.05], [4.23, 2.72, 20.148], [1.751, 4.845, 18.876], [2.245, 7.911, 23.551], [4.177, 6.584, 20.01], [0.457, 4.562, 22.112], [4.718, 2.815, 22.264], [7.179, 1.149, 23.443], [-0.213, 6.558, 22.094], [9.32, 7.57, 17.788], [2.377, 1.906, 18.724], [0.507, 0.723, 19.198], [2.005, 4.564, 23.414], [2.806, 9.866, 24.0], [8.36, 3.881, 21.536], [6.641, 7.083, 21.204], [9.886, 2.76, 22.372], [2.914, 8.277, 19.836], [5.424, 8.297, 23.096], [6.273, 6.136, 23.792], [3.211, 4.469, 21.769], [5.739, 4.534, 21.888], [3.159, 4.707, 14.629], [8.139, 9.67, 23.405], [0.55, 8.506, 22.642], [8.605, 3.892, 19.536], [9.569, 9.973, 19.852], [9.59, 8.898, 13.243], [4.109, 0.795, 19.398], [7.4, 7.77, 22.966], [6.693, 7.137, 18.251], [8.547, 2.818, 23.924], [8.407, 8.297, 14.756], [0.874, 2.894, 23.977], [0.975, 6.32, 23.856], [0.529, 0.903, 22.436], [1.913, 10.116, 19.976], [5.476, 5.728, 18.791], [5.545, 4.449, 14.657], [3.603, 9.36, 17.995], [9.636, 9.999, 21.843], [3.278, 7.939, 21.893], [0.343, 2.587, 20.301], [1.865, 8.982, 16.546], [5.562, 0.206, 24.182], [7.731, 8.004, 16.506], [4.52, 5.447, 17.16], [5.431, 1.038, 17.864], [5.704, 7.768, 15.964], [4.327, 6.412, 15.408], [7.62, 1.406, 17.102], [8.631, 2.052, 18.632], [7.311, 4.462, 23.29], [6.846, 4.288, 18.998], [5.842, 1.087, 21.878], [0.408, 9.431, 15.073], [1.718, 7.75, 18.115], [6.072, 2.901, 23.773], [8.703, 6.195, 23.302], [3.228, 1.089, 21.929], [3.43, 6.177, 23.814], [0.404, 6.375, 18.697], [2.104, 1.285, 23.575], [0.941, 0.189, 17.341], [0.493, 3.144, 16.796], [0.496, 5.3, 16.197], [7.088, 3.128, 12.999], [4.474, 7.103, 13.503], [3.361, 0.682, 13.732], [1.121, 1.526, 14.719], [5.046, 9.793, 16.466], [0.078, 4.31, 16.902], [7.247, 5.691, 11.052], [1.278, 5.642, 14.157], [8.146, 7.758, 19.666], [5.572, 8.774, 11.756], [2.524, 7.316, 15.456], [6.18, 5.586, 11.578], [7.246, 9.857, 16.99], [0.313, 2.296, 12.657], [8.42, 5.732, 11.704], [1.105, 7.101, 20.447], [2.229, 1.852, 16.573], [9.718, 4.637, 17.84], [10.036, 6.753, 13.398]]}, "notes_on_the_results": {"known_limit": "Where our DFT code holds a lanthanide's 4f shell in the core, it uses pslibrary's PAW files with an added f projector. That projector was set by agreement with VASP, so a repeat in VASP isn't wholly independent. "}, "run_times": ["melt and quench of 2 cells with the learned potential PET-MAD, 64 runs (165 atoms): 2,733 to 6,020 s each on 4 vCPUs (AMD EPYC).", "r²SCAN relaxation in our DFT code, 126 runs (165 atoms): 150 to 1,183 s each on 16 vCPUs (AMD EPYC, Intel Xeon).", "HSE06 single point in our DFT code, 4 runs (165 atoms): 540 to 1,807 s each on 16 vCPUs (AMD EPYC, Intel Xeon)."]}